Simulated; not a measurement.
{"material": "amorphous In₅₉Ga₃₀Ge₁₁ oxide", "nominal_atomic_percent": {"Ga": 11.74, "Ge": 4.31, "In": 23.09, "O": 60.86}, "how_its_cells_were_made": "The learned potential PET-MAD-S 1.6 cooled 6 melts of about 100 atoms (starting temperature 3200 to 3700 K) at 73 to 210 K/ps, with its pressure corrected to DFT's, to 45% of their starting temperature, and then to 300 K in a few ps. VASP, in r²SCAN+rVV10 without spin, then relaxed each glass's atoms and volume at 0 K. Springs kept the hot anions from pairing. So fast a quench leaves more disorder than a real glass has, and the composition may really crystallise or unmix.", "cells": 6, "density": {"method": "The volume that VASP's r²SCAN+rVV10 gave after the learned potential's quench.", "known_error": "It was 4% from the measured density (root mean square) in 45 oxide glasses and dense films.", "g_per_cm3": 6.17}, "thermal_conductivity": {"method": "Calculated by the harmonic theory of Allen and Feldman, in r²SCAN+rVV10 without spin, by our plane-wave PAW DFT code. That relaxed each cell's atoms again at its volume, to 0.003 eV/Å, and found its force constants by perturbation theory, at 500 eV and Γ. They were interpolated to 4×4×4 wavevectors, with the long-ranged forces of the Born charges. A mode's diffusivity sums its couplings to the others by the heat flux, and we gave that sum's delta function a Gaussian's standard deviation of 0.99 to 1.1 meV, which is four spacings of the lower half of the modes. The modes have Bose–Einstein statistics, and the structure is frozen at every temperature. Anharmonicity, the long free paths of sound waves, any electrons' heat and a film's interfaces are left out.", "known_error": "It usually reads low, and it failed its check on films. For about 55 bulk oxide glasses at room temperature, it gave a median 0.8 of the measured value, and 0.65 to 1.1 for eight in ten. About a quarter of those were measured as diffusivities, which we multiplied by our own heat capacities. For 19 oxide and nitride films the median was 0.8 too, but that range was 0.5 to 1.6, and it predicted the changes between one laboratory's films no better than assuming none. In–Zn and In–Ga–Zn oxides read 0.45 to 0.75, and no oxide of Hf or Zr could be checked. Other temperatures are nearly unchecked, and the cold values can be much lower still, as Si₃N₄'s was at 100 K.", "numerical_tests": "In tests on three to fourteen oxide cells each, other k-points, a higher cutoff or HSE06 moved the value at 300 K by under 2%. Twice the atoms moved Al₂O₃'s by 2%, and SiO₂'s by −1 ± 8%. VASP's force constants, with our own sum, agreed within 3% in two cells.", "at_300_k_w_per_m_k": 0.768, "its_standard_error_over_the_cells": 0.02, "by_cell_at_300_k_w_per_m_k": {"1": 0.784, "2": 0.75, "3": 0.716, "4": 0.83, "5": 0.784, "6": 0.744}, "thermal_diffusivity_at_300_k_mm2_per_s": 0.309, "by_temperature_w_per_m_k": {"100 K": 0.436, "150 K": 0.57, "200 K": 0.662, "250 K": 0.724, "300 K": 0.768, "400 K": 0.821, "500 K": 0.85, "600 K": 0.868}}, "minimum_thermal_conductivity": {"method": "Cahill and Pohl's formula, for comparison, with the speeds of sound from Voigt's averages of VASP's r²SCAN+rVV10 elastic constants. For those a learned potential proposed how the ions follow a strain.", "known_error": "For about 75 oxides and nitrides, the value at 300 K was a median 1.0 times the measured one, and 0.7 to 1.6 for eight in ten. Such cells' Young's moduli average about a fifth under the measured ones, so the speeds are probably a tenth low.", "longitudinal_and_transverse_speeds_km_per_s": [5.05, 2.6], "at_300_k_w_per_m_k": 0.93, "at_high_temperature_w_per_m_k": 1.0}, "thermodynamics": {"method": "Our harmonic sums over the same r²SCAN+rVV10 modes of our DFT code, at constant volume.", "known_error": "They weren't checked against measurements. They leave out anharmonicity, expansion, the glass transition and the configurational entropy.", "heat_capacity_j_per_g_k": {"100 K": 0.178, "150 K": 0.259, "200 K": 0.322, "250 K": 0.368, "300 K": 0.402, "400 K": 0.446, "500 K": 0.471, "600 K": 0.486}, "vibrational_entropy_at_300_k_j_per_k_and_mole_of_atoms": 21.0, "zero_point_energy_mev_per_atom": 65.7}, "vibrations": {"method": "Our sums over the same harmonic r²SCAN+rVV10 modes and Allen–Feldman diffusivities of our DFT code, with the cells pooled. A participation ratio is 1 where all atoms share a mode's energy equally.", "known_error": "They weren't checked against measurements. In four cells of various glasses, VASP's wavenumbers agreed within about 5 cm⁻¹ (root mean square). So small a cell describes the lowest band poorly, and overstates a localised mode's participation ratio.", "columns": ["per cent of the modes", "their mean diffusivity in mm²/s", "per cent of the conductivity at 300 K", "their mean participation ratio at Γ", "per cent of the infrared intensity at Γ, by the Born charges of every cell"], "by_wavenumber_per_cm": {"0 to 50": [1.6, 0.901, 6.2, 0.23, 0.2], "50 to 100": [8.7, 0.483, 17.5, 0.28, 1.1], "100 to 150": [11.3, 0.411, 19.0, 0.32, 2.2], "150 to 200": [9.9, 0.368, 14.5, 0.39, 4.3], "200 to 250": [9.0, 0.292, 10.0, 0.39, 5.6], "250 to 300": [7.8, 0.224, 6.4, 0.37, 6.7], "300 to 350": [6.4, 0.2, 4.4, 0.33, 8.4], "350 to 400": [5.8, 0.209, 3.9, 0.26, 9.5], "400 to 450": [5.7, 0.227, 3.9, 0.24, 12.7], "450 to 500": [5.8, 0.247, 4.0, 0.23, 12.9], "500 to 550": [5.9, 0.239, 3.6, 0.24, 10.7], "550 to 600": [5.1, 0.214, 2.5, 0.21, 6.8], "600 to 650": [4.9, 0.172, 1.8, 0.16, 5.5], "650 to 700": [4.1, 0.144, 1.1, 0.13, 4.8], "700 to 750": [3.6, 0.117, 0.7, 0.1, 4.5], "750 to 800": [2.8, 0.06, 0.3, 0.06, 2.3], "800 to 850": [1.4, 0.032, 0.1, 0.04, 1.5], "850 to 900": [0.1, 0.026, 0.0, 0.02, 0.2]}}, "dielectric_response": {"method": "Perturbation theory in r²SCAN+rVV10 by our DFT code, on a shifted 2×2×2 mesh, with the ions' part from the harmonic modes at Γ. One soft mode can dominate that part in a cell, so these are medians over every cell.", "known_error": "These weren't themselves checked against measurements. In 356 oxide cells both constants were a median 2% above those of a method in VASP, whose static constant erred by about 25% against measured oxides. That one was 1.6 to 1.8 times too high for five of nine films with much La or Zr, and only 0.4 to 0.6 of the four highest measured constants, those of Nb₂O₅, SrTa₂O₆, LaLuO₃ and a bismuth borate.", "electronic_dielectric_constant": 4.05, "static_dielectric_constant": 13.8, "mean_born_charges_e": {"Ga": 2.99, "Ge": 3.47, "In": 3.27, "O": -2.06}}, "notes_on_the_results": {"remarks": ["1 of the 6 melts showed Bragg peaks at first, and ended amorphous only when cooled again, faster."]}, "run_times": ["r²SCAN+rVV10 relaxation, perturbation theory with a field and Allen–Feldman sums in our DFT code, 6 runs (97 to 102 atoms): 557 to 693 s each on 16 vCPUs (AMD EPYC)."]}